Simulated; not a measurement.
{"formula": "C16H11NO2", "space_group": "P-1", "property": "orbital make-up of the electronic states", "method": {"name": "r²SCAN+rVV10, with Löwdin's projections of the states", "program": "our DFT code", "known_error": "In our tests on 61 crystals, our DFT code and VASP agreed within 0.05 eV on a centre and 1 point on a share nine times in ten, but another choice of orbitals often changes a share by 10 to 60% of itself, and typically moves a centre by 0.1 eV, or by 0.3 for an early metal's d and 0.7 for a metal's p."}, "notes": ["Our DFT code projects the states on free atoms' orbitals, made orthogonal by Löwdin's method, and our own script averages over energy, so counts and shares are approximate.", "A shell's centre is the mean energy of the middle 80% of its filled states, over all its element's atoms, and its marks are the means around their 10% and 90% points. Its count includes its share of the bonds, so a formally empty shell has one too.", "Energies are from the valence-band top, and states are counted down to −12 eV. A shell may have gaps between its marks, so its centre is a mean and needn't be a level. Weight in a distant band can pull a mark far out, and the centre too.", "The shares of the highest filled and the lowest empty state are means over any states that are degenerate with them. Those within 0.3 eV can differ, since a flatter band nearby can outweigh that state.", "The rest of the states lies in shells that aren't named, such as most elements' outer s, or in no orbital, as between the atoms.", "The remaining notes are on the crystal's structure and ground state.", "In a crystal of molecules, the gap in r²SCAN+rVV10 was typically 35 to 45% narrower than by G₀W₀ in our tests."], "caution": "Some of these results are doubtful; see the notes after them.", "values": {"filled_shells": {"C 2p": {"electrons_per_atom": 2.7, "centre_eV": -4.92, "lower_mark_eV": -9.6, "upper_mark_eV": -1.2}, "H 1s": {"electrons_per_atom": 0.7, "centre_eV": -6.03, "lower_mark_eV": -10.1, "upper_mark_eV": -3.1}, "O 2p": {"electrons_per_atom": 4.6, "centre_eV": -3.83, "lower_mark_eV": -8.1, "upper_mark_eV": -0.8}, "N 2p": {"electrons_per_atom": 3.6, "centre_eV": -4.41, "lower_mark_eV": -10.1, "upper_mark_eV": -1.5}}, "shares_within_0.3_eV_of_the_valence_band_top_percent": {"C 2p": 94, "O 2p": 4, "N 2p": 2, "the rest": 1}, "shares_within_0.3_eV_of_the_conduction_band_bottom_percent": {"C 2p": 83, "O 2p": 7, "N 2p": 6, "the rest": 3}, "shares_of_the_highest_filled_state_percent": {"C 2p": 95, "O 2p": 3, "N 2p": 1, "the rest": 1}, "shares_of_the_lowest_empty_state_percent": {"C 2p": 83, "O 2p": 8, "N 2p": 5, "the rest": 3}}, "structure": {"cell": {"a": 6.995, "b": 9.397, "c": 9.173, "alpha": 105.44, "beta": 92.91, "gamma": 103.96}, "sites": [["C", "2i", 0.003, 0.133, 0.3508], ["C", "2i", 0.0465, 0.1369, 0.8016], ["C", "2i", 0.0726, 0.7366, 0.6098], ["C", "2i", 0.1135, 0.0009, 0.7638], ["C", "2i", 0.1238, 0.8598, 0.2783], ["C", "2i", 0.1511, 0.2758, 0.9242], ["C", "2i", 0.1842, 0.1257, 0.4249], ["C", "2i", 0.1899, 0.4202, 0.8998], ["C", "2i", 0.2041, 0.2701, 0.0711], ["C", "2i", 0.2371, 0.9896, 0.3899], ["C", "2i", 0.2528, 0.7372, 0.6773], ["C", "2i", 0.2804, 0.5485, 0.0194], ["C", "2i", 0.2991, 0.9976, 0.8296], ["C", "2i", 0.2933, 0.4044, 0.1845], ["C", "2i", 0.3208, 0.2599, 0.5399], ["C", "2i", 0.3672, 0.8692, 0.7879], ["H", "2i", 0.0139, 0.3642, 0.4767], ["H", "2i", 0.1542, 0.4325, 0.7883], ["H", "2i", 0.171, 0.1619, 0.0977], ["H", "2i", 0.1733, 0.7562, 0.2531], ["H", "2i", 0.308, 0.6364, 0.6426], ["H", "2i", 0.3128, 0.6618, 1.0027], ["H", "2i", 0.3351, 0.4044, 0.3002], ["H", "2i", 0.3706, 0.9821, 0.448], ["H", "2i", 0.3921, 0.1008, 0.9096], ["H", "2i", 0.5125, 0.8712, 0.8369], ["H", "2i", 0.4664, 0.6821, 0.294], ["O", "2i", 0.3209, 0.3932, 0.5538], ["O", "2i", 0.4461, 0.2216, 0.6257], ["N", "2i", 0.3323, 0.5418, 0.1592]], "relaxed_in": "r²SCAN+rVV10", "starting_structure": "a measured one from the Crystallography Open Database"}, "ground_state": {"method": "r²SCAN+rVV10", "program": "our DFT code", "energy_above_hull_meV_per_atom": 186, "magnetic_order": "none"}, "notes_on_the_results": {"notes": ["What a shell has below the lowest energy that is counted, as in the 2s bands of N, O and F, is left out, so its count can be short. That limit may run through a band here, so the marks and centres of H 1s and N 2p may depend on it.", "The remaining notes are on the crystal's structure and ground state.", "Its volume ends 7% smaller than in the measured structure from which it began. The calculation leaves out thermal and zero-point expansion."]}, "run_times": {"this_property": ["Our DFT code, r²SCAN+rVV10 single point with density of states (60 atoms, 36 k-points, 441-point k-mesh for the density of states): 2.9 min on 16 vCPUs (AMD EPYC)."]}}